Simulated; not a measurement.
{"formula": "GeAsSe", "space_group": "Pnna", "property": "point defect", "of": {"defect": "Sb on Se's site"}, "method": {"name": "HSE06 supercell at one k-point, with the atoms relaxed from where r²SCAN+rVV10 left them after a search in PBEsol, and corrected for its size, with r²SCAN+rVV10's changes of energy in a larger supercell of 96 atoms", "program": "VASP 6.6.1, with our DFT code for the band gap and the permittivities, and pydefect 0.10.1 for the correction", "known_error": "Only two deep acceptors' levels were checked, which were 0.06 and 0.13 eV deeper than measured; those tests had no larger supercell and no relaxation in the hybrid."}, "notes": ["Charges from +1 to −1 were calculated, in a supercell of 48 atoms whose images lie 10.2 Å apart. There, at one mean-value k-point, away from Γ, VASP relaxed eleven defect structures with PBEsol, and then, with r²SCAN+rVV10, the best at each charge that the defect held. A relaxation stops, often at its first step in the second functional, once it is predicted to gain under 4 meV more in the first or 8 meV in the second, and that gain is counted. One that runs out of steps may have up to 50 meV left. The size correction (after Kumagai and Oba) uses a static permittivity of 7.4 to 12.9 by axis.", "Only the nearest neighbours are listed, so longer bonds may be left out.", "The remaining notes are on the crystal's structure and ground state.", "The gap in r²SCAN+rVV10 is typically 20 to 30% too narrow, by our tests."], "structure": {"cell": {"a": 5.085, "b": 10.188, "c": 11.907}, "sites": [["Ge", "4c", 0.25, 0, 0.2343], ["Ge", "4d", 0.7052, 0.25, 0.25], ["As", "8e", 0.0785, 0.5855, 0.8688], ["Se", "8e", 0.0716, 0.6566, 0.39]], "relaxed_in": "r²SCAN+rVV10", "starting_structure": "a measured one from the Crystallography Open Database"}, "values": {"host_band_gap_eV": 2.31, "stable_charges": [1, 0, -1], "transition_levels": [{"charges": "+1/0", "above_valence_band_eV": 0.73, "below_conduction_band_eV": 1.58}, {"charges": "0/-1", "above_valence_band_eV": 1.44, "below_conduction_band_eV": 0.86}], "capture_of_a_carrier": {"charge_before": -1, "captures": "hole", "zero_phonon_line_eV": 1.44, "relaxation_energy_eV": 0.15, "mean_phonon_energy_meV": 25, "huang_rhys_factor": 6.0, "classical_barrier_to_nonradiative_capture_eV": 2.81, "emission_peak_if_radiative_eV": 1.29, "emission_width_at_300_K_eV": 0.21}}, "ground_state": {"method": "r²SCAN+rVV10", "program": "our DFT code", "energy_above_hull_meV_per_atom": 0, "magnetic_order": "none"}, "notes_on_the_results": {"notes": ["VASP then relaxed the perfect cell and three of the defect's structures in HSE06, on the same lattice but without dispersion forces. The perfect cell's atoms moved by up to 0.03 Å, which gained 0.04 eV, and the defect's structures were given the same moves beforehand. The valence-band top is the perfect cell's highest level, moved by r²SCAN's step from its k-point to the true top. The gap of 2.31 eV is HSE06's by our DFT code on r²SCAN's structure, plus the 0.04 eV by which relaxing widened it at the cell's k-point.", "With r²SCAN+rVV10, VASP also relaxed the states that are stable or nearly so in a larger supercell, of 96 atoms whose images lie 14.4 Å apart, and corrected them likewise. That changed their energies by +0.13 eV at +1, +0.04 eV at 0 and +0.10 eV at −1. HSE06 wasn't run in that cell, and its energies at those charges are given the same changes.", "As the Fermi level rises through the gap, the defect's charge goes from +1 to 0, then −1. (+1/0) lies 0.73 eV above the valence-band top and 1.58 eV below the conduction-band bottom. (0/−1) lies 1.44 eV above the valence-band top and 0.86 eV below the conduction-band bottom.", "Counting from the valence-band top, the study from r²SCAN+rVV10's energies, in HSE06's gap of 2.27 eV on r²SCAN's structure, has (+1/0) at 0.55 eV; (0/−1) at 1.34 eV.", "At a charge of −1, it has 2 Ge at 2.55 Å, where Se had 2 Ge at 2.36 Å, and lies 0.3 Å off the site. At a charge of 0, with one unpaired electron and 56% of the atoms' spin on one Sb, it has 2 Ge at 2.60 Å, where Se had 2 Ge at 2.36 Å, and lies 0.4 Å off the site. At a charge of +1, it has 2 Ge at 2.68 Å and 1 As at 2.77 Å, where Se had 2 Ge at 2.36 Å, and lies 0.8 Å off the site, and one As atom has moved 0.8 Å off its site.", "The defect's own relaxation in HSE06 gained 0.04 eV at +1, 0.03 eV at 0 and 0.03 eV at −1.", "At a charge of −1 the defect can capture a hole from the valence-band top, which frees 1.44 eV. The atoms then move, by 2.7 amu^½ Å in mass-weighted distance, and give 0.15 eV to phonons, so the emission peaks at 1.29 eV. Of that relaxation, 0.04 eV is the correction for the cell's size, mostly for the ions' polarisation beyond it. The motion and its forces are only those within the cell. By the forces that set off that motion, the phonons' mean energy is 25 meV, and so the Huang–Rhys factor is 6.0. That makes the band 0.14 eV wide at half its height in the cold, and 0.21 eV at 300 K. The two states' parabolas cross 2.8 eV up, which is the classical barrier to capture without light. Any error in HSE06's gap passes into these energies. Stiff modes rule the phonons' mean energy, so the Huang–Rhys factor is a lower bound. In our one test, HSE06 put the emission of C in GaN 0.6 eV too low."]}, "run_times": {"this_property": ["Our DFT code, r²SCAN single point (24 atoms, 16 k-points): 13 s on 4 vCPUs (AMD EPYC).", "Our DFT code, r²SCAN single point (24 atoms, 72 k-points): 9 s on 16 vCPUs (AMD EPYC).", "Our DFT code, r²SCAN single point with band energies, 3 runs (24 atoms, 16 k-points): from 11 s (bands at 36 k-points) to 13 s (bands at 52 k-points) on 16 vCPUs (AMD EPYC), summing to 36 s.", "Our DFT code, r²SCAN single point with band energies (24 atoms, 32 k-points, bands at 4 k-points): 28 s on 4 vCPUs (AMD EPYC).", "Our DFT code, HSE06 single point with band energies (24 atoms, 20 k-points, bands at 10 k-points): 6.6 min on 32 vCPUs (AMD EPYC).", "Our DFT code, r²SCAN DFPT Γ-point phonons, permittivity and Born charges with their ground state (24 atoms, 36 k-points, further k-points of its own for the field's response): 2.3 min on 16 vCPUs (AMD EPYC).", "pydefect, finite-size charge corrections, 15 runs: 2 to 3 s each on 4 vCPUs, summing to 35 s.", "Its runs, timed or not, include those on the perfect crystal, and the semilocal search for the defect's structures."]}}